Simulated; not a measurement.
{"formula": "Sr2ZnN2", "space_group": "I4/mmm", "property": "orbital make-up of the electronic states", "method": {"name": "r²SCAN, with Löwdin's projections of the states", "program": "our DFT code", "known_error": "In our tests on 61 crystals, our DFT code and VASP agreed within 0.05 eV on a centre and 1 point on a share nine times in ten, but another choice of orbitals often changes a share by 10 to 60% of itself, and typically moves a centre by 0.1 eV, or by 0.3 for an early metal's d and 0.7 for a metal's p."}, "notes": ["Our DFT code projects the states on free atoms' orbitals, made orthogonal by Löwdin's method, and our own script averages over energy, so counts and shares are approximate.", "A shell's centre is the mean energy of the middle 80% of its filled states, over all its element's atoms, and its marks are the means around their 10% and 90% points. Its count includes its share of the bonds, so a formally empty shell has one too.", "What a shell has below the lowest energy that is counted, as in the 2s bands of N, O and F, is left out, so its count can be short.", "In our tests against measurement (in arXiv:1505.05245 and arXiv:2007.11150), r²SCAN put the d states of Zn and Cd 1.6 to 3.2 eV too high.", "Energies are from the valence-band top, and states are counted down to −12 eV, or −17 for Zn 3d. A shell may have gaps between its marks, so its centre is a mean and needn't be a level. Weight in a distant band can pull a mark far out, and the centre too.", "The shares of the highest filled and the lowest empty state are means over any states that are degenerate with them. Those within 0.3 eV can differ, since a flatter band nearby can outweigh that state.", "The rest of the states lies in shells that aren't named, such as most elements' outer s, or in no orbital, as between the atoms. At the lowest empty state it is so large that the named shells are a poor description. Most metals' empty p shells aren't projected on, so their neighbours' counts and shares take in part of that weight.", "The empty d shell of Sr is projected on for the shares, and not for the counts.", "The d shell of Sr is wide enough to take in part of the neighbours' states, so its weight in the filled states can be too high.", "The remaining notes are on the crystal's structure and ground state.", "The gap in r²SCAN is typically 20 to 30% too narrow, by our tests."], "structure": {"cell": {"a": 3.853, "c": 12.778}, "sites": [["Sr", "4e", 0, 0, 0.3415], ["Zn", "2a", 0, 0, 0], ["N", "4e", 0, 0, 0.1424]], "relaxed_in": "r²SCAN", "starting_structure": "a measured one from the Crystallography Open Database"}, "values": {"filled_shells": {"Zn 3d": {"electrons_per_atom": 9.9, "centre_eV": -6.95, "lower_mark_eV": -7.1, "upper_mark_eV": -6.8}, "N 2p": {"electrons_per_atom": 4.8, "centre_eV": -1.58, "lower_mark_eV": -3.5, "upper_mark_eV": -0.5}}, "shares_within_0.3_eV_of_the_valence_band_top_percent": {"N 2p": 86, "Sr 4d": 8, "Zn 3d": 3, "the rest": 3}, "shares_within_0.3_eV_of_the_conduction_band_bottom_percent": {"Sr 4d": 56, "N 2p": 13, "Zn 3d": 2, "the rest": 29}, "shares_of_the_highest_filled_state_percent": {"N 2p": 91, "Zn 3d": 3, "Sr 4d": 2, "the rest": 4}, "shares_of_the_lowest_empty_state_percent": {"N 2p": 18, "Sr 4d": 16, "Zn 3d": 8, "the rest": 57}}, "ground_state": {"method": "r²SCAN", "program": "our DFT code", "energy_above_hull_meV_per_atom": 0, "magnetic_order": "none"}, "run_times": {"this_property": ["Our DFT code, r²SCAN single point with density of states, 2 runs (5 atoms, 7×7×7 k-mesh, 15×15×15 k-mesh for the density of states): 19 to 21 s each on 4 vCPUs (Intel Xeon).", "Of these, the runs added for the analysis of the shells used 84 vCPU-seconds.", "Of these, the runs added for the analysis of the band edges used 76 vCPU-seconds."]}}